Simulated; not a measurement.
{"material": "amorphous Si₀.₇Sr₀.₃O₁.₇ on InAs", "family": "amorphous insulators on silicon, germanium and other cubic channels", "design": {"channel": "InAs", "host": "Si", "guest": "Sr", "share": 0.3, "nitrogen": 0}, "what": "one cell of amorphous Si₀.₇Sr₀.₃O₁.₇", "formula": "Sr12O68Si28", "method": "Quenched from the melt with the learned potential PET-MAD, which also gave the vibrations, and relaxed with its cell in r²SCAN (our DFT code). The gap with vibrations is from one snapshot, so its difference from the gap at rest is noisy. A gap is at Γ. It passes over one filled level for every 20 anions, and up to as many empty ones that are spread over fewer than ten atoms. The optical permittivity is from r²SCAN in VASP.", "check_against_measurements": {"summary": "This method failed its check, against internal photoemission from one group on 12 channels and photoemission from seven groups on silicon. Between channels, a change in the insulator's conduction edge over the channel's valence edge was 0.68 eV off (root mean square), where 0.5 was allowed and predicting no change gives 0.70. A change of insulator was 0.69 eV off for electrons, against 0.64, and 0.87 for holes, against 0.92. Without silica, both were about twice as far off as predicting no change. Against internal photoemission, the conduction edges of insulators other than silica lay 0.5 eV too low on silicon, on average, and 0.5 eV too high on germanium. Barriers for holes were 0.7 eV too high on average, and Al₂O₃'s and HfO₂'s on silicon 0.9 to 2.3 eV too high. Nine of the alloy channels weren't compared, SiGe among them. The channel's gap, which the barrier for electrons subtracts, is unchecked, as are the density, the permittivity and the bonds.", "properties": {}}, "caveats": ["By our own rule, a cell is partly crystallised if its cations' strongest Bragg peak is over half a perfect crystal's. Glassy ones have 0.15 to 0.4 of it, and some lie between.", "The hybrid's gaps of these glasses can miss those of real films by about 2 eV either way. Silica's is 9.9 eV against a measured 8.9 (Afanas'ev and Stesmans, 2000)."], "quench_ps": 13.8, "partly_crystallised": false, "density_g_cm3": 2.958, "optical_permittivity_zz": 2.376, "gap_ev": {"r2scan": 4.622, "hse06": 5.647, "dielectric_dependent_pbe0": 8.04, "dielectric_dependent_pbe0_with_vibrations": 7.957}, "cations": {"Si": {"anions_around": 4.071, "median_bond_angstrom": 1.633}, "Sr": {"anions_around": 6.25, "median_bond_angstrom": 2.565}}, "largest_force_left_ev_angstrom": 0.04, "structure_from_learned_potential": {"lattice_angstrom": [[11.777, 0.0, 0.0], [0.0, 11.777, 0.0], [0.0, 0.0, 11.777]], "sites_fractional": [["Sr", 0.0993, 0.1103, 0.508], ["O", 0.0873, 0.8996, 0.3015], ["O", 0.8125, 0.0605, 0.5676], ["Si", 0.9075, 0.516, 0.3079], ["Si", 0.1141, 0.9141, 0.809], ["Sr", 0.1087, 0.5246, 0.907], ["O", 0.6595, 0.1196, 0.1273], ["Si", 0.3543, 0.6157, 0.9644], ["Si", 0.2899, 0.5417, 0.3712], ["O", 0.5805, 0.3912, 0.2488], ["Si", 0.7914, 0.9984, 0.4396], ["O", 0.6973, 0.4193, 0.0674], ["O", 0.5168, 0.2917, 0.8308], ["Si", 0.1929, 0.9884, 0.27], ["Si", 0.3982, 0.0412, 0.5845], ["Si", 0.4202, 0.2511, 0.7444], ["Sr", 0.6134, 0.8628, 0.7765], ["O", 0.8774, 0.0865, 0.1875], ["Si", 0.8318, 0.5731, 0.7731], ["O", 0.5618, 0.8194, 0.9705], ["O", 0.4593, 0.7883, 0.2247], ["O", 0.7538, 0.5573, 0.6637], ["O", 0.3135, 0.4922, 0.4987], ["Si", 0.2679, 0.011, 0.0145], ["O", 0.1702, 0.3063, 0.2271], ["O", 0.9295, 0.8828, 0.1611], ["Si", 0.0143, 0.1418, 0.7626], ["O", 0.0688, 0.0161, 0.7278], ["O", 0.5871, 0.5967, 0.3432], ["O", 0.3988, 0.9705, 0.9962], ["O", 0.9102, 0.499, 0.038], ["O", 0.24, 0.0955, 0.3506], ["O", 0.2659, 0.0333, 0.5905], ["O", 0.0059, 0.8468, 0.8586], ["Si", 0.8121, 0.8458, 0.097], ["O", 0.0781, 0.0757, 0.2201], ["O", 0.5685, 0.722, 0.6317], ["O", 0.1661, 0.5026, 0.332], ["O", 0.2635, 0.1483, 0.006], ["Si", 0.8069, 0.4249, 0.9799], ["O", 0.7584, 0.4981, 0.872], ["O", 0.4081, 0.3604, 0.6528], ["O", 0.4817, 0.5784, 0.9388], ["Sr", 0.3387, 0.3406, 0.1294], ["Si", 0.3649, 0.1558, 0.3703], ["O", 0.0418, 0.6734, 0.0295], ["O", 0.8286, 0.7054, 0.8228], ["Sr", 0.7199, 0.6781, 0.4852], ["O", 0.9792, 0.4017, 0.2752], ["Si", 0.9724, 0.9865, 0.2502], ["O", 0.6996, 0.8671, 0.1653], ["O", 0.8983, 0.5468, 0.4377], ["Si", 0.7545, 0.1366, 0.2222], ["O", 0.8479, 0.2991, 0.9595], ["O", 0.7344, 0.879, 0.4553], ["Sr", 0.1642, 0.7394, 0.1755], ["O", 0.1895, 0.9586, 0.9147], ["O", 0.3466, 0.7474, 0.019], ["O", 0.1844, 0.818, 0.7425], ["O", 0.2927, 0.2374, 0.8016], ["O", 0.0296, 0.2314, 0.6649], ["O", 0.8183, 0.7034, 0.0807], ["Si", 0.3927, 0.3783, 0.5169], ["O", 0.3974, 0.8285, 0.8229], ["O", 0.9199, 0.0007, 0.3832], ["O", 0.1774, 0.344, 0.9711], ["O", 0.7187, 0.0823, 0.3479], ["O", 0.2936, 0.6768, 0.3465], ["Si", 0.9327, 0.627, 0.0919], ["Si", 0.4618, 0.7888, 0.5804], ["Si", 0.1081, 0.3723, 0.3264], ["Sr", 0.5622, 0.5012, 0.7633], ["O", 0.4227, 0.1759, 0.2511], ["O", 0.4681, 0.9229, 0.6201], ["Si", 0.5259, 0.4787, 0.3421], ["Sr", 0.5426, 0.9862, 0.2381], ["O", 0.9616, 0.6174, 0.2277], ["Si", 0.7941, 0.0385, 0.7037], ["O", 0.2331, 0.9608, 0.1353], ["Si", 0.302, 0.7512, 0.758], ["O", 0.8796, 0.1157, 0.783], ["O", 0.6722, 0.0575, 0.7573], ["O", 0.0804, 0.1727, 0.8805], ["Si", 0.2051, 0.2299, 0.9069], ["Sr", 0.9653, 0.4131, 0.5839], ["O", 0.5171, 0.415, 0.4665], ["Si", 0.7094, 0.3901, 0.2028], ["O", 0.4489, 0.139, 0.6715], ["O", 0.7805, 0.4954, 0.2541], ["O", 0.8122, 0.8857, 0.9603], ["O", 0.4569, 0.7898, 0.4452], ["O", 0.9586, 0.5253, 0.7633], ["O", 0.392, 0.484, 0.2943], ["O", 0.277, 0.5411, 0.0448], ["Sr", 0.008, 0.2432, 0.1087], ["O", 0.8259, 0.9032, 0.7346], ["O", 0.2854, 0.6357, 0.8358], ["O", 0.4425, 0.0731, 0.4533], ["Si", 0.8719, 0.8339, 0.8466], ["Si", 0.431, 0.8406, 0.9598], ["Si", 0.3794, 0.789, 0.3323], ["O", 0.3418, 0.2708, 0.4494], ["O", 0.7764, 0.2752, 0.2325], ["O", 0.3481, 0.7257, 0.6323], ["Sr", 0.5997, 0.6811, 0.1294], ["O", 0.0898, 0.3185, 0.4487], ["O", 0.2958, 0.896, 0.3226], ["Sr", 0.6755, 0.1771, 0.9264]]}, "structure_after_r2scan": {"lattice_angstrom": [[12.161, 0.111, -0.367], [0.111, 11.722, 0.095], [-0.367, 0.095, 11.536]], "sites_fractional": [["Sr", 0.1084, 0.1182, 0.4934], ["O", 0.0891, 0.9118, 0.3233], ["O", 0.7955, 0.0576, 0.5621], ["Si", 0.9081, 0.517, 0.3223], ["Si", 0.1056, 0.9043, 0.7971], ["Sr", 0.1215, 0.5351, 0.9137], ["O", 0.6643, 0.1302, 0.1126], ["Si", 0.374, 0.6044, 0.953], ["Si", 0.3045, 0.5429, 0.3553], ["O", 0.5912, 0.3863, 0.2543], ["Si", 0.7871, 0.993, 0.4348], ["O", 0.7018, 0.4237, 0.0717], ["O", 0.505, 0.2951, 0.8453], ["Si", 0.1866, 0.9949, 0.2714], ["Si", 0.3939, 0.0417, 0.5978], ["Si", 0.4101, 0.2571, 0.7536], ["Sr", 0.6101, 0.8657, 0.793], ["O", 0.8751, 0.0831, 0.1847], ["Si", 0.8332, 0.5684, 0.776], ["O", 0.549, 0.8408, 0.9847], ["O", 0.4724, 0.8025, 0.2258], ["O", 0.7526, 0.5576, 0.6631], ["O", 0.3285, 0.4976, 0.4883], ["Si", 0.2485, 0.0082, 0.0125], ["O", 0.1675, 0.3142, 0.2262], ["O", 0.9371, 0.8801, 0.1726], ["Si", 0.0048, 0.1314, 0.7425], ["O", 0.0575, 0.0052, 0.7094], ["O", 0.5847, 0.5946, 0.3406], ["O", 0.3736, 0.9577, 0.0225], ["O", 0.9092, 0.4929, 0.0513], ["O", 0.2509, 0.0961, 0.3455], ["O", 0.2655, 0.0308, 0.5928], ["O", 0.004, 0.8382, 0.8497], ["Si", 0.8224, 0.8452, 0.0987], ["O", 0.0673, 0.0889, 0.2461], ["O", 0.5616, 0.7193, 0.6423], ["O", 0.1781, 0.5147, 0.3166], ["O", 0.2576, 0.1454, 0.9936], ["Si", 0.8067, 0.4233, 0.9875], ["O", 0.7612, 0.4962, 0.873], ["O", 0.4094, 0.3585, 0.6497], ["O", 0.5, 0.5905, 0.9241], ["Sr", 0.333, 0.327, 0.1253], ["Si", 0.3731, 0.1519, 0.3702], ["O", 0.0443, 0.6639, 0.0481], ["O", 0.8313, 0.7, 0.8279], ["Sr", 0.7151, 0.6775, 0.4895], ["O", 0.9855, 0.4073, 0.2914], ["Si", 0.9693, 0.9912, 0.2625], ["O", 0.7134, 0.8697, 0.1603], ["O", 0.9037, 0.5512, 0.4531], ["Si", 0.7575, 0.1375, 0.2151], ["O", 0.8439, 0.296, 0.9674], ["O", 0.7361, 0.8718, 0.4459], ["Sr", 0.1291, 0.7395, 0.2256], ["O", 0.1814, 0.9531, 0.9037], ["O", 0.3597, 0.7269, 0.0239], ["O", 0.1753, 0.8071, 0.7352], ["O", 0.2826, 0.259, 0.799], ["O", 0.0093, 0.2184, 0.6381], ["O", 0.825, 0.703, 0.0796], ["Si", 0.4009, 0.3785, 0.511], ["O", 0.3812, 0.8359, 0.8306], ["O", 0.9139, 0.9975, 0.3907], ["O", 0.1561, 0.3392, 0.9685], ["O", 0.7175, 0.0775, 0.3356], ["O", 0.3121, 0.6772, 0.3272], ["Si", 0.9341, 0.6213, 0.099], ["Si", 0.4579, 0.7914, 0.5856], ["Si", 0.1193, 0.3843, 0.3288], ["Sr", 0.5671, 0.5113, 0.751], ["O", 0.4283, 0.1642, 0.2501], ["O", 0.466, 0.9226, 0.6341], ["Si", 0.531, 0.4738, 0.3401], ["Sr", 0.5488, 0.9913, 0.2032], ["O", 0.9556, 0.6195, 0.2414], ["Si", 0.7864, 0.0341, 0.6997], ["O", 0.1903, 0.9766, 0.1281], ["Si", 0.2983, 0.7536, 0.7547], ["O", 0.8791, 0.1073, 0.7759], ["O", 0.6722, 0.0572, 0.755], ["O", 0.08, 0.1702, 0.8559], ["Si", 0.1941, 0.2336, 0.8961], ["Sr", 0.9882, 0.4167, 0.5913], ["O", 0.5233, 0.4129, 0.4695], ["Si", 0.7144, 0.39, 0.2099], ["O", 0.4354, 0.1357, 0.6952], ["O", 0.7832, 0.4934, 0.268], ["O", 0.8234, 0.8858, 0.959], ["O", 0.4517, 0.799, 0.4474], ["O", 0.9574, 0.5208, 0.7728], ["O", 0.3998, 0.4768, 0.2842], ["O", 0.3113, 0.5085, 0.0183], ["Sr", 0.0079, 0.2467, 0.1082], ["O", 0.8158, 0.8968, 0.7306], ["O", 0.293, 0.6328, 0.8278], ["O", 0.4417, 0.0755, 0.4706], ["Si", 0.8728, 0.8289, 0.8441], ["Si", 0.4192, 0.838, 0.9709], ["Si", 0.386, 0.7962, 0.3216], ["O", 0.3523, 0.2752, 0.4354], ["O", 0.783, 0.2735, 0.2389], ["O", 0.345, 0.7347, 0.6292], ["Sr", 0.6066, 0.6885, 0.133], ["O", 0.1218, 0.3374, 0.4588], ["O", 0.2887, 0.8906, 0.3015], ["Sr", 0.6744, 0.1886, 0.914]]}, "run_times": ["r²SCAN and HSE06 on the channel's crystal in our DFT code (8 atoms): 52 s on 16 vCPUs (AMD EPYC).", "melt, quench and vibrations of the glass with PET-MAD, 6 runs (108 atoms): 1,005 to 2,732 s each on 4 vCPUs (AMD EPYC, Intel Xeon).", "r²SCAN relaxation of the glass in our DFT code, 6 runs (108 atoms): 101 to 425 s each on 16 vCPUs (AMD EPYC, Intel Xeon).", "levels of the glass in our DFT code, once with HSE06 and twice with dielectric-dependent PBE0, 6 runs (108 atoms): 180 to 678 s each on 16 vCPUs (AMD EPYC, Intel Xeon).", "melt and quench of the insulator on the channel with PET-MAD, 10 runs (262 atoms): 1,154 to 1,690 s each on 16 vCPUs (AMD EPYC).", "r²SCAN relaxation of the stack in our DFT code, 10 runs (262 atoms): 477 to 724 s each on 16 vCPUs (Intel Xeon)."]}